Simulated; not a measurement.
{"formula": "Ba3ScBi3", "space_group": "P2_1/c", "property": "refractive index and optical absorption", "method": {"name": "r²SCAN+rVV10 by independent particles, moved to HSE06's gap, without excitons, local fields, phonons or spin–orbit coupling", "program": "dft", "known_error": "In our tests on 54 crystals with direct gaps over 1.2 eV, it missed the refractive index measured below the gap by 3% on average, while Abbe numbers were about a quarter too high, and absorption near the edge was often only half the measured."}, "notes": ["If p, d or f levels of Bi form a band edge, spin–orbit coupling mixes them, which can brighten a weak or forbidden transition, though not one that parity forbids, and can shrink the spread between polarisations.", "The onsets share the error of HSE06's gap. In our tests on 56 compounds of Tl, Pb or Bi, HSE06 without spin–orbit coupling missed the measured gap by 0.5 eV on average, and was usually too wide.", "Coordinates of k are in the reciprocal axes of the conventional cell.", "The remaining notes are on the crystal's structure and ground state.", "Without spin–orbit coupling, the gap in r²SCAN+rVV10 of a compound of Pb, Bi or Po can be far wider than the real one, as it is in PbTe and Bi₂Te₃.", "With spin–orbit coupling a gap in r²SCAN+rVV10 is usually too narrow, so it needn't be nearer the real one than the gap without."], "caution": "Some of these results are doubtful; see the notes after them.", "values": {"refractive_index_at_long_wavelengths": 3.03, "electronic_permittivity": 9.16, "refractive_index_at_589_nm": 3.72, "refractive_index_at_589_nm_by_polarisation": {"along b": 3.52, "at 48° from a": 3.63, "at 39° from c": 4.0}, "birefringence_at_long_wavelengths": 0.132, "birefringence_at_589_nm": 0.489, "abbe_number": null, "onset_of_direct_absorption_at_1_per_μm_eV": 1.53, "onset_above_band_gap_eV": 0.05, "onset_of_direct_absorption_at_10_per_μm_eV": 1.67, "direct_absorption_at_589_nm_per_μm": 18, "efficiency_of_an_ideal_solar_cell_0.5_μm_thick_by_direct_absorption_percent": 30.3}, "structure": {"cell": {"a": 9.885, "b": 8.745, "c": 13.877, "beta": 99.38}, "sites": [["Ba", "4e", 0.0954, 0.2365, 0.0834], ["Ba", "4e", 0.2171, 0.7378, 0.2239], ["Ba", "4e", 0.4024, 0.1798, 0.8819], ["Sc", "4e", 0.3231, 0.5803, 0.9624], ["Bi", "4e", 0.1034, 0.0746, 0.3406], ["Bi", "4e", 0.2458, 0.6091, 0.4938], ["Bi", "4e", 0.4373, 0.0807, 0.6401]], "relaxed_in": "r²SCAN+rVV10", "starting_structure": "a guess, made by putting other elements into another crystal's structure, and relaxing or resizing it with learned potentials"}, "ground_state": {"method": "r²SCAN+rVV10", "program": "dft", "energy_above_hull_meV_per_atom": 0, "magnetic_order": "none"}, "notes_on_the_results": {"notes": ["Every transition is moved up by 0.30 eV, which makes the least direct gap 1.53 eV, as in HSE06. The band gap in HSE06 is 1.48 eV, and without phonons nothing is absorbed between the two.", "The transition across r²SCAN+rVV10's least direct gap, at a point near k = (0.12, 0.38, −0.02), is weak: its Kane energy 2|p|²/m is 0.39 eV, as a mean over polarisations. The first transition at that point whose mean Kane energy is 1 eV or more lies 0.85 eV higher.", "Some polarisation reaches 1 per μm at 1.53 eV, and at 1.65 eV all of them do, a spread of 0.12 eV. The first polarisation lies along b and the last at 27° from c, 90° apart.", "Up to 9 eV, the mean ε₂, smoothed by 0.1 eV, has peaks of 11 at 2.8 eV and 10 at 4.5 eV.", "Light of 589 nm lies above the direct gap, so the index there is the real part of a complex one, which we haven't tested and which can change fast with the wavelength. The mean index doesn't rise from 656 nm to 486, where it is 3.59 and 3.53, so it has no Abbe number.", "Sunlight (AM1.5G) offers 29.7 mA/cm² above the band gap of 1.48 eV, of which a film 500 nm thick on a mirror, with no reflection at its front, absorbs 27.9. With only the radiative loss of a perfect absorber with that gap, a film's efficiency would be 30.3%.", "Spin–orbit coupling, which is left out, narrows the least direct gap by 0.25 eV, and may move the onsets by as much.", "The remaining notes are on the crystal's structure and ground state.", "The ground state's band edges weren't searched for again with spin–orbit coupling, so its gap with that may be too wide."]}, "run_times": {"this_property": ["HSE06 single point with band energies (28 atoms, 4 k-points, bands at 7 k-points): 48 s on 32 vCPUs (AMD EPYC).", "r²SCAN+rVV10 single point with independent-particle optics (28 atoms, 18 k-points, 447 bands, k·p interpolation between the k-points): 1.9 min on 16 vCPUs (AMD EPYC).", "r²SCAN+rVV10 single point with independent-particle optics (28 atoms, 18 k-points, 1 k-point for the optics, 130 empty bands): 51 s on 16 vCPUs (AMD EPYC).", "Together these used 70 vCPU-minutes."]}}